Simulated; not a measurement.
{"formula": "Y2Ni3AuSi4", "space_group": "P-4m2", "property": "Mössbauer parameters", "of": {"nucleus": "197Au"}, "method": {"name": "r²SCAN", "program": "dft", "known_error": "Those of linear gold(I) were 11 to 38% too small, and those of square-planar gold(III) up to 1.9 mm/s off, most of all where the measured one is near zero."}, "notes": ["Spin–orbit coupling is left out, which can move the gradients at and beside Au. In our tests it moved some heavy elements' by next to nothing, and Bi's in Bi₂Se₃ by over half.", "The line was fitted to shifts from −1.47 to +2.45 mm/s, so one outside that range may be further off."], "values": {"sites": {"Au": {"isomer_shift_mm_per_s": null, "quadrupole_splitting_mm_per_s": -0.62, "Vzz_1e21_V_per_m2": -5.85, "asymmetry": 0, "Vzz_axis": "along c"}}}, "structure": {"cell": {"a": 4.001, "c": 9.659}, "sites": [["Y", "2g", 0, 0.5, 0.2604], ["Ni", "1a", 0, 0, 0], ["Ni", "2g", 0, 0.5, 0.6178], ["Au", "1b", 0.5, 0.5, 0], ["Si", "1c", 0.5, 0.5, 0.5], ["Si", "1d", 0, 0, 0.5], ["Si", "2g", 0, 0.5, 0.8522]], "relaxed_in": "r²SCAN", "starting_structure": "a guess, made by putting other elements into a known structure and scaling its cell"}, "ground_state": {"method": "r²SCAN", "program": "dft", "energy_above_hull_meV_per_atom": 5, "magnetic_order": "none"}, "notes_on_the_results": {"notes": ["The parameters are for atoms at rest. Velocities are for the γ ray of 77.3 keV. The splitting has the sign of eQVzz, for the ground level's tabulated quadrupole moment Q of +547 mb (Stone, IAEA, INDC(NDS)-0833, 2021).", "At Au the isomer shift comes out as +3.60 mm/s.", "By Löwdin's projections in the DFT code, Au's d orbitals hold 9.50 electrons, and dxy + dx²−y² − (dxz + dyz)/2 − dz² is +0.03, with z along the axis of Vzz. These counts move charge from anions to cations, so they compare only between sites with like neighbours, and to about 0.03 electron. A positive imbalance makes Vzz more positive, but uneven p orbitals, which aren't counted, often outweigh it.", "The isomer shift is against a source in Pt, from the density at the nucleus by a straight line that is fitted to the measured shifts of 12 sites. It misses those by nearly a fifth of their range, so the shift isn't given as a value."]}, "run_times": {"this_property": ["r²SCAN single point with electric field gradients (10 atoms, 2,400 k-points): 2.8 min on 4 vCPUs (Intel Xeon).", "r²SCAN single point with electric field gradients on a coarser k-mesh as a check (10 atoms, 1,210 k-points): 48 s on 4 vCPUs (Intel Xeon).", "r²SCAN single point (10 atoms, 576 k-points): 39 s on 4 vCPUs (AMD EPYC).", "Together these used 17 vCPU-minutes."]}}